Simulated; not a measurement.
{"formula": "LaTi4(PO4)6", "space_group": "P1", "property": "Bader charges", "method": {"name": "r²SCAN+U (U = 1.4 eV on Ti), with Bader's analysis of the density", "program": "our DFT code", "known_error": "In our tests on over 100 crystals, our DFT code's and VASP's mean charges of an element differed by 0.01 e in the median, and by about 0.3 e at most, in perchlorates, where our DFT code's match a calculation with all the electrons."}, "notes": ["Sites are numbered by element in the order of the structure's list, and are given only where an element's atoms differ by 0.05 e or more.", "A Bader charge is not an oxidation state: in a salt it's usually smaller, and in an alloy it also counts how the atoms share the space.", "Our own script averages the atoms' charges, and gives any maximum of the density on a bond between two like atoms of a non-metal or metalloid to those atoms.", "The remaining notes are on the crystal's structure and ground state.", "r²SCAN+U can choose the wrong magnetic order, or give one to a crystal that really has none.", "A U can give moments to a compound with one d electron that really has none, as it does the metal SrVO₃, and VO₂, whose ions really pair."], "caution": "The crystal's structure or ground state is in some doubt; see the notes after the results.", "structure": {"cell": {"a": 8.301, "b": 8.319, "c": 8.945, "alpha": 90.08, "beta": 117.55, "gamma": 119.94}, "sites": [["La", "1a", -0.0159, -0.0091, -0.0067], ["Ti", "1a", 0.2605, 0.644, 0.9396], ["Ti", "1a", 0.2663, 0.144, 0.45], ["Ti", "1a", 0.6655, 0.841, 0.5528], ["Ti", "1a", 0.676, 0.352, 0.0649], ["P", "1a", 0.179, 0.4551, 0.2472], ["P", "1a", 0.1866, 0.2508, 0.7589], ["P", "1a", 0.459, 0.0287, 0.2426], ["P", "1a", 0.47, 0.9631, 0.756], ["P", "1a", 0.7516, 0.751, 0.2446], ["P", "1a", 0.7569, 0.5285, 0.7578], ["O", "1a", 0.1183, 0.2479, 0.2584], ["O", "1a", 0.1777, 0.2033, 0.5876], ["O", "1a", 0.2287, 0.4816, 0.0998], ["O", "1a", 0.2498, 0.4591, 0.801], ["O", "1a", 0.2691, 0.8431, 0.0825], ["O", "1a", 0.3047, 0.8154, 0.7982], ["O", "1a", 0.344, 0.2192, 0.9133], ["O", "1a", 0.3401, 0.9871, 0.5766], ["O", "1a", 0.3389, 0.1127, 0.2676], ["O", "1a", 0.3713, 0.6013, 0.4258], ["O", "1a", 0.5519, 0.3706, 0.5835], ["O", "1a", 0.5823, 0.778, 0.0962], ["O", "1a", 0.5805, 0.9952, 0.4104], ["O", "1a", 0.6031, 0.8906, 0.7449], ["O", "1a", 0.6206, 0.1775, 0.1976], ["O", "1a", 0.6375, 0.1599, 0.8998], ["O", "1a", 0.6905, 0.5438, 0.1949], ["O", "1a", 0.7117, 0.5196, 0.9066], ["O", "1a", 0.7801, 0.7968, 0.4215], ["O", "1a", 0.8188, 0.7309, 0.7359], ["O", "1a", 0.9461, 0.5089, 0.8034], ["O", "1a", 0.9612, 0.1075, 0.7337], ["O", "1a", 0.9733, 0.8948, 0.2584], ["O", "1a", 0.9817, 0.4653, 0.1969]], "relaxed_in": "r²SCAN+U (U = 1.4 eV on Ti)", "starting_structure": "a guess, made by putting other elements into another crystal's structure, and relaxing or resizing it with learned potentials"}, "values": {"mean_charges_e": {"La": 2.32, "Ti": 2.43, "P": 3.9, "O": -1.48}, "charges_of_unlike_sites_e": {"Ti1": 2.51, "Ti2": 2.5, "Ti3": 2.19, "Ti4": 2.51, "O1": -1.5, "O2": -1.42, "O3": -1.49, "O4": -1.44, "O5": -1.5, "O6": -1.44, "O7": -1.51, "O8": -1.42, "O9": -1.49, "O10": -1.5, "O11": -1.43, "O12": -1.48, "O13": -1.52, "O14": -1.53, "O15": -1.44, "O16": -1.49, "O17": -1.44, "O18": -1.5, "O19": -1.5, "O20": -1.52, "O21": -1.45, "O22": -1.52, "O23": -1.5, "O24": -1.43}, "mean_basin_volumes_Å3": {"La": 19.7, "Ti": 7.1, "P": 2.7, "O": 15.5}}, "ground_state": {"method": "r²SCAN+U", "program": "our DFT code", "energy_above_hull_meV_per_atom": 7, "magnetic_order": "ferromagnetic", "kind_of_order_is_decided_in_this_method": false}, "notes_on_the_results": {"notes": ["The basins leave out 3% of the cell, where the density is under 0.001 electrons per bohr³.", "The remaining notes are on the crystal's structure and ground state.", "The magnetic order is undecided, since the lowest states are too close to rank with confidence. The spins lie 8.3 Å or more apart and hardly couple, so they would be paramagnetic at all but the lowest temperatures."]}, "run_times": {"this_property": ["Our DFT code, r²SCAN+U single point with Bader charges (35 atoms, 108 k-points, spin-polarised): 3.9 min on 16 vCPUs (AMD EPYC)."]}}